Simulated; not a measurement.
{"formula": "Sr2PtIn", "space_group": "Amm2", "property": "electric field gradients and quadrupole couplings", "method": {"name": "r²SCAN", "program": "dft", "known_error": "These runs use's own PAW data, which differ from the ground state's."}, "notes": ["The gradients are for atoms at rest. Vzz is the tensor's principal value of largest size. A coupling is the size of eQVzz/h, for the isotope's tabulated quadrupole moment Q (Stone, IAEA, INDC(NDS)-0833, 2021). A site's number counts its element's sites in the structure's order.", "Spin–orbit coupling is left out, which can move the gradients at and beside Pt and In. In our tests it moved some heavy elements' by next to nothing, and Bi's in Bi₂Se₃ by over half.", "We haven't compared a gradient at Pt with measurement, so the known error doesn't cover it."], "caution": "Some of these results are doubtful; see the notes after them.", "values": {"sites": {"Sr1": {"Vzz_1e21_V_per_m2": -0.48, "asymmetry": 0.85, "isotope": "87Sr", "quadrupole_coupling_size_MHz": 3.52, "highest_NQR_line_MHz": 0.551}, "Sr2": {"Vzz_1e21_V_per_m2": -4.03, "asymmetry": 0.45, "isotope": "87Sr", "quadrupole_coupling_size_MHz": 29.7, "highest_NQR_line_MHz": 4.87}, "Pt": {"Vzz_1e21_V_per_m2": -19.2, "asymmetry": 0.64, "Vzz_axis": "along a"}, "In": {"Vzz_1e21_V_per_m2": 9.23, "asymmetry": 0.19, "isotope": "115In", "quadrupole_coupling_size_MHz": 172, "highest_NQR_line_MHz": 28.6}}}, "structure": {"cell": {"a": 4.605, "b": 4.681, "c": 11.622}, "sites": [["Sr", "2a", 0, 0, 0], ["Sr", "2b", 0.5, 0, 0.2891], ["Pt", "2a", 0, 0, 0.7113], ["In", "2b", 0.5, 0, 0.5886]], "relaxed_in": "r²SCAN", "starting_structure": "a calculated one from the Alexandria database"}, "ground_state": {"method": "r²SCAN", "program": "dft", "energy_above_hull_meV_per_atom": 77, "magnetic_order": "none"}, "notes_on_the_results": {"notes": ["By Löwdin's projections in the DFT code, Pt's d orbitals hold 9.19 electrons, and dxy + dx²−y² − (dxz + dyz)/2 − dz² is +0.09, with z along the axis of Vzz. These counts move charge from anions to cations, so they compare only between sites with like neighbours, and to about 0.03 electron. A positive imbalance makes Vzz more positive, but uneven p orbitals, which aren't counted, often outweigh it.", "The gradient at Pt is what is left of large parts that cancel.", "At Sr1, Sr2 and In, a coarser mesh of k-points may change the gradient by up to a quarter, or by 0.04 × 10²¹ V/m² where it is small.", "Where the asymmetry is near 1, Vzz's sign and axis say little."]}, "run_times": {"this_property": ["r²SCAN single point with electric field gradients (4 atoms, 8,320 k-points): 2.7 min on 4 vCPUs (Intel Xeon).", "r²SCAN single point with electric field gradients on a coarser k-mesh as a check (4 atoms, 3,240 k-points): 1.9 min on 4 vCPUs (Intel Xeon).", "r²SCAN single point (4 atoms, 1,600 k-points): 54 s on 4 vCPUs (AMD EPYC).", "Together these used 22 vCPU-minutes."]}}